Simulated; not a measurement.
{"formula": "BeP2", "space_group": "P2_1/c", "property": "Seebeck coefficient against doping and temperature", "of": {"carriers": "holes"}, "method": {"name": "Boltzmann equation at a constant relaxation time, on r²SCAN's bands with spin–orbit coupling", "program": "The DFT code and BoltzTraP2 26.3.1", "known_error": "In our only tests with gaps over 1 eV in r²SCAN, on three oxides and TiCoSb, whose gaps reach 2.2 eV, it fell short of all 14 measured coefficients, typically by a third. Our checks add no k-points between the lines that a note describes, so a value can occasionally be off by several times what they show, above all where many bands cross near an edge, as in a supercell."}, "notes": ["Each mass is that of one parabolic band with as many holes and the same conductivity or Seebeck coefficient.", "The values without an axis are for grains of all orientations side by side. In so low a symmetry the axes are the conductivity's principal ones, which are found anew at each doping and temperature.", "While one sign of carrier conducts, the coefficient depends on how the relaxation time changes with energy, and not on its length. The second set of values has scattering in proportion to the density of states, which in doped crystals missed measurements by more, nearly always falling short, and sometimes had the wrong sign.", "The highest power factor is sought among the dopings of 10¹⁷ to 10²¹ per cm³ that give the coefficient the carriers' own sign, and leave the Fermi level within 0.5 eV of the gap.", "Doping only moves the Fermi level in the static crystal's bands, which is crude at 10²¹ per cm³. Phonon drag and polarons are left out, and whether the crystal can be so doped or so heated isn't calculated.", "The remaining notes are on the crystal's structure and ground state.", "The gap in r²SCAN is typically 20 to 30% too narrow, by our tests."], "structure": {"cell": {"a": 8.202, "b": 6.884, "c": 7.078, "beta": 102.45}, "sites": [["Be", "4e", 0.0906, 0.2495, 0.3974], ["Be", "4e", 0.3876, 0.5944, 0.2224], ["P", "4e", 0.057, 0.7464, 0.8894], ["P", "4e", 0.2367, 0.5129, 0.4303], ["P", "4e", 0.24, 0.5105, 0.9386], ["P", "4e", 0.3889, 0.5808, 0.7213]], "relaxed_in": "r²SCAN", "starting_structure": "a guess, made by putting other elements into another crystal's structure, and relaxing or resizing it with learned potentials"}, "values": {"net_doping_per_cm3": [1e+18, 1e+19, 1e+20, 1e+21], "seebeck_coefficient_microvolt_per_K": {"300 K": [515, 318, 134, 30], "600 K": [594, 397, 204, 61], "900 K": [636, 446, 252, 91]}, "seebeck_coefficient_with_scattering_by_density_of_states_microvolt_per_K": {"300 K": [470, 276, 106, -1], "600 K": [553, 355, 164, 11], "900 K": [589, 398, 203, 33]}, "seebeck_coefficient_by_axis_microvolt_per_K": {"best conducting": {"300 K": [516, 319, 135, 31], "600 K": [596, 398, 205, 63], "900 K": [637, 448, 254, 94]}, "second": {"300 K": [512, 316, 131, 21], "600 K": [587, 389, 196, 40], "900 K": [624, 432, 236, 64]}, "third": {"300 K": [null, null, null, 52], "600 K": [613, 416, 229, 100], "900 K": [666, 485, 293, 134]}}, "conductivity_over_relaxation_time_1e18_per_ohm_m_s": {"300 K": [0.061, 0.6, 5.7, 39], "600 K": [0.054, 0.54, 5.2, 37], "900 K": [0.048, 0.47, 4.6, 34]}, "conductivity_over_relaxation_time_by_axis_1e18_per_ohm_m_s": {"best conducting": {"300 K": [0.13, 1.3, 13, 86], "600 K": [0.12, 1.2, 11, 82], "900 K": [0.11, 1.0, 10, 77]}, "second": {"300 K": [0.043, 0.43, 4.0, 23], "600 K": [0.037, 0.37, 3.5, 21], "900 K": [0.031, 0.31, 2.9, 19]}, "third": {"300 K": [null, null, null, 6.9], "600 K": [0.0066, 0.066, 0.65, 7.1], "900 K": [0.0067, 0.066, 0.67, 7.0]}}, "undoped_seebeck_coefficient_microvolt_per_K": {"600 K": 42, "900 K": 7}, "undoped_seebeck_coefficient_with_scattering_by_density_of_states_microvolt_per_K": {"600 K": 60, "900 K": 41}, "undoped_seebeck_coefficient_by_axis_microvolt_per_K": {"best conducting": {"600 K": 43, "900 K": -4}, "second": {"600 K": 187, "900 K": 160}, "third": {"600 K": -431, "900 K": -280}}, "undoped_conductivity_over_relaxation_time_1e18_per_ohm_m_s": {"600 K": 7.1e-05, "900 K": 0.0065}, "undoped_conductivity_over_relaxation_time_by_axis_1e18_per_ohm_m_s": {"best conducting": {"600 K": 0.00016, "900 K": 0.014}, "second": {"600 K": 4.4e-05, "900 K": 0.0036}, "third": {"600 K": 1.4e-05, "900 K": 0.0013}}, "undoped_carriers_of_each_sign_per_cm3": {"600 K": 690000000000000.0, "900 K": 6.9e+16}, "fermi_level_below_the_valence_band_top_eV": {"300 K": [-0.09, -0.03, 0.05, 0.28], "600 K": [-0.24, -0.12, 0.02, 0.27], "900 K": [-0.4, -0.23, -0.03, 0.24]}, "conductivity_mass_in_electron_masses": {"300 K": [0.47, 0.47, 0.49, 0.73], "600 K": [0.52, 0.52, 0.55, 0.76], "900 K": [0.59, 0.6, 0.62, 0.82]}, "seebeck_mass_in_electron_masses": {"300 K": [1.2, 1.2, 1.1, 0.99], "600 K": [1.1, 1.1, 1.1, 1.0], "900 K": [1.1, 1.1, 1.1, 1.1]}, "highest_power_factor_over_relaxation_time_1e10_W_per_m_K2_s": {"300 K": 11, "600 K": 23, "900 K": 35}, "doping_at_that_power_factor_per_cm3": {"300 K": 7e+19, "600 K": 2e+20, "900 K": 3e+20}, "seebeck_coefficient_at_that_power_factor_microvolt_per_K": {"300 K": 157, "600 K": 162, "900 K": 162}, "gap_of_these_bands_eV": 1.23}, "ground_state": {"method": "r²SCAN", "program": "dft", "energy_above_hull_meV_per_atom": 0, "magnetic_order": "none"}, "notes_on_the_results": {"notes": ["The bands have a gap of 1.23 eV, against a gap of 1.23 eV without spin–orbit coupling.", "Within 0.3 eV of their top, the valence bands have maxima at a point near k = (0, 0.35, 0) (2 valleys). Here k is in the reciprocal axes of the conventional cell. Valleys with a barrier of under 15 meV between them count as one. Where two bands cross, the interpolation can make the crossing look like a valley.", "The sums count the calculated bands' states within 1.2 eV of the band edges, with BoltzTraP2's limit on the Fermi function's argument (fd._FD_XMAX) set to 60. For the second set, our script finds the mean squared velocity at each energy in bins of 0.005 meV, on up to eight randomly shifted k-meshes.", "BoltzTraP2 interpolated the bands from 797 k-points that symmetry leaves distinct, and misses further points near the edges by about 1 meV. The crystal's lattice planes lie up to 8.0 Å apart, so each k-point near a band edge was put on a line of 12 across the zone, at right angles to those planes. As a check, the sums were repeated with lines of half as many, and with a Fourier series that is smoother from one line to the next, each time with other random shifts. That changes the given tables of Seebeck coefficients and conductivities by 5% or less, with a coefficient's size taken as at least 86 μV/K and at most 500. Any that it changes by over 5%, or doesn't give, is null, as is an axis's coefficient wherever its conductivity is. So is any mass or power factor that rests on one, or itself changes by over 10%, or whose best doping isn't settled.", "The undoped values hang on the gap, and the coefficient above all on the assumption that electrons and holes have the same relaxation time. At 600 and 900 K they hold only for a perfect crystal, since a real one's defects can outnumber so few carriers. At 300 K so few carriers cross the gap that they aren't given."]}, "run_times": {"this_property": ["r²SCAN+SOC single point with band energies, 3 runs (24 atoms, 24 k-points): from 39 s (bands at 40 k-points) to 1.9 min (bands at 257 k-points) on 16 vCPUs (Intel Xeon), summing to 4.5 min.", "r²SCAN+SOC single point with band energies, 2 runs (24 atoms, 24 k-points, bands at 191 k-points): 78 s to 2.9 min each on 16 vCPUs (Intel Xeon).", "BoltzTraP2, band interpolation and Boltzmann transport, 3 runs (24 atoms, 11 bands): from 9 s (599 irreducible k-points) to 11 s (797 irreducible k-points) on 4 vCPUs (AMD EPYC), summing to 31 s.", "BoltzTraP2, band interpolation and search for valleys (24 atoms, 11 bands, 421 irreducible k-points): 2 s on 4 vCPUs (AMD EPYC).", "Together these used 2.3 vCPU-hours."]}}